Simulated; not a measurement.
{"formula": "NaTi2V3O12", "space_group": "R-3c", "property": "refractive index and optical absorption", "method": {"name": "r²SCAN by independent particles, moved to HSE06's gap, without excitons, local fields, phonons or spin–orbit coupling", "program": "dft", "known_error": "In our tests on 54 crystals with direct gaps over 1.2 eV, it missed the refractive index measured below the gap by 3% on average, while Abbe numbers were about a quarter too high, and absorption near the edge was often only half the measured."}, "notes": ["The onsets share the error of HSE06's gap. In our tests on 25 oxides of early transition metals to which it gave 2 to 4 eV, HSE06 missed the measured gap, mostly an edge of absorption, by 0.4 eV on average, and was usually too wide.", "Coordinates of k are in the reciprocal axes of the conventional cell.", "The remaining notes are on the crystal's structure and ground state.", "In a chromate or an alkali metal's vanadate, the gap in r²SCAN can be too wide, as four were by 15 to 23% in our tests."], "structure": {"cell": {"a": 9.028, "c": 22.317}, "sites": [["Na", "6b", 0, 0, 0], ["Ti", "12c", 0, 0, 0.1399], ["V", "18e", 0.2855, 0, 0.25], ["O", "36f", 0.0129, 0.1836, 0.1879], ["O", "36f", 0.0254, 0.1816, 0.9147]], "relaxed_in": "r²SCAN", "starting_structure": "a guess, made by putting other elements into another crystal's structure, and relaxing or resizing it with learned potentials"}, "values": {"refractive_index_at_long_wavelengths": 2.1, "electronic_permittivity": 4.41, "refractive_index_at_589_nm": 2.2, "refractive_index_at_589_nm_by_polarisation": {"across c": 2.21, "along c": 2.17}, "birefringence_at_long_wavelengths": 0.026, "birefringence_at_589_nm": 0.035, "abbe_number": 15, "onset_of_direct_absorption_at_1_per_μm_eV": 3.89, "onset_above_band_gap_eV": 0.3, "onset_of_direct_absorption_at_10_per_μm_eV": 4.26, "direct_absorption_at_589_nm_per_μm": 0, "efficiency_of_an_ideal_solar_cell_0.5_μm_thick_by_direct_absorption_percent": 0.2}, "ground_state": {"method": "r²SCAN", "program": "dft", "energy_above_hull_meV_per_atom": 0, "magnetic_order": "none"}, "notes_on_the_results": {"notes": ["Every transition is moved up by 1.09 eV, which makes the least direct gap 3.79 eV, as in HSE06. The band gap in HSE06 is 3.59 eV, and without phonons nothing is absorbed between the two.", "The transition across r²SCAN's least direct gap, at a point near k = (0.15, 0.15, 0), is weak: its Kane energy 2|p|²/m is 0.02 eV, as a mean over polarisations (0.01 across c and 0.04 along c). The first transition at that point whose mean Kane energy is 1 eV or more lies 0.82 eV higher.", "Some polarisation reaches 1 per μm at 3.81 eV, and at 3.94 eV all of them do, a spread of 0.13 eV. By axis, it is first reached at 3.94 eV across c and 3.81 eV along c.", "Up to 11 eV, the mean ε₂, smoothed by 0.1 eV, has peaks of 8.1 at 5.2 eV and 3.7 at 9.1 eV."]}, "run_times": {"this_property": ["HSE06 single point with band energies (36 atoms, 16 k-points, bands at 3 k-points): 68 s on 16 vCPUs (Intel Xeon).", "r²SCAN single point with independent-particle optics (36 atoms, 3×3×3 k-mesh, 305 bands, k·p interpolation between the k-points): 3.9 min on 4 vCPUs (Intel Xeon).", "r²SCAN single point with independent-particle optics (36 atoms, 3×3×3 k-mesh, 1 k-point for the optics, 107 empty bands): 46 s on 4 vCPUs (Intel Xeon).", "Together these used 37 vCPU-minutes."]}}